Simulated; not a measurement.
{"material": "Ruddlesden–Popper Ba₂TiO₄, as a (001) film at +2% biaxial strain", "wanted": "its permittivity, soft modes and gap, as a capacitor's dielectric", "series": ["Ruddlesden–Popper A₂TiO₄, as a (001) film at +2% biaxial strain: A changes", "Ruddlesden–Popper Ba₂TiO₄, as a (001) film under biaxial strain: the strain changes", "Ruddlesden–Popper Ba₂MO₄, as a (001) film at +2% biaxial strain: M changes", "Ruddlesden–Popper Baₙ₊₁TiₙO₃ₙ₊₁, as a (001) film at +2% biaxial strain: n changes"], "method": "Plane-wave PAW DFT in VASP 6.6.1 (a patched build, r10), at 0 K and without spin, in a neutral periodic cell, Ba₈Ti₄O₁₆. It has a cutoff of 600 eV, mostly the GW potentials, a correction for Pulay stress, and 8 k-points, moved a quarter of a step off Γ. The learned potential PET-MAD searched for distortions from 33 shaken starts, and PBEsol relaxed its lowest 3 minima and went on from the lowest. Each functional relaxed the atoms and the lattice itself, and went on downhill wherever a vibration at Γ was unstable, alone or with a strain, whose stiffness was taken from the learned potential. So only distortions with this cell's period were tried. PBEsol then relaxed the cell again from forms in which some or all of its oppositely polarised chains of octahedra were made parallel. None ended in another form of this phase that was clearly lower. The film is a bulk cell with no surfaces, which can stretch and shear out of its plane. Its strain is counted from the stress-free cell's lattice in the same functional, made tetragonal at its own volume, and is positive in tension. Force constants are by central differences: along all 81 directions in PBEsol, and along the soft and polar ones (13 in r²SCAN+rVV10 and 13 in the LDA) in the others, with PBEsol's between the rest. Optical permittivities and Born charges are by perturbation theory, which VASP doesn't have for meta-GGAs. So each permittivity that is labelled r²SCAN+rVV10 has that functional's structure and forces, but PBEsol's optical part and Born charges on that structure. For fields of 1 MV/cm, the atoms are relaxed at fixed strain under the field's forces on their zero-field Born charges, with the symmetry that the field leaves. Gaps are on a finer mesh through Γ. A hybrid's is for the r²SCAN+rVV10 structure, as PBEsol's gap there plus the hybrid's change from it on a coarse mesh. The dielectric-dependent hybrid is PBE0 with its share of exact exchange set to 1 over PBEsol's mean optical permittivity there.", "definitions": "Permittivities are relative and at fixed strain, for one domain with classical ions at 0 K, and have no part from moving walls, hopping defects or carriers. a, b and c are the conventional axes of the ideal Ruddlesden–Popper structure, as this cell deforms them. Where it shears them, values along a, b and c are along the three perpendicular directions that lie nearest to them. A mean is a third of the trace. A numerical range is for every force constant being 0.1 eV/Å² stiffer or softer, and a permittivity is given as over a value where a direction that carries a dipole is too flat to resolve. The permittivity between two fields is the change in electric displacement over the change in field, each applied to the relaxed cell. An axis's soft mode is the lowest transverse vibration that gives at least a tenth of the ions' permittivity along it, or else the one that gives most. Where several give about a tenth, a slight change in the forces can change which that is. Even with no strain, a film's plane can split equal vibrations, and so their share. A negative frequency is an imaginary one. A polar distortion is one that allows a polarisation which the ions on their ideal sites wouldn't, and may be only a dopant's off-centring. Shifts are from the nearest ideal sites, less the anions' mean shift. Their polarisation has no part from the electrons, and includes that of the atoms that move around a dopant or vacancy, which isn't ferroelectricity. Space groups hold within 0.012 Å, and coordinations are Hoppe's effective ones. A cell's framework is the bonds of the cations on Ti's sites, up to 1.3 times each one's mean length. The cell counts as its phase while it keeps most of the ideal framework's bonds, gains few others, and keeps roughly its shape, so it may be tilted, distorted, or rebuilt around a dopant.", "known_errors": ["Against measurements, where the first method is judged by marks that were set beforehand. In these checks alone, a cell with any polar distortion counts as having a 1/ε of 0, since none of the measured crystals is ferroelectric.", "1/ε of titanates and KTaO₃ at room temperature, in r²SCAN+rVV10, PBEsol and the LDA: 5 values are off by a mean 46%, 61% and 32%, or with signs −43%, −61% and −12% (mark 20%). That misses. Scored again afterwards, with each polar cell's own permittivity: 5 values are off by a mean 36%, 42% and 32%, or with signs −33%, −41% and −12%.", "1/ε of rutile, titanates and BaZrO₃ under 50 K, in r²SCAN+rVV10, PBEsol and the LDA: 6 values are off by a mean 32%, 49% and 31%, or with signs −27%, −49% and −2.7% (mark 20%). That misses.", "1/ε between undoped oxides or their axes, in r²SCAN+rVV10, PBEsol and the LDA: 20 changes are off by 23%, 24% and 26% of their mean size (mark 50%); the sign is right in 20, 20 and 20 of 20 (mark 80%). That passes. Scored again afterwards, with each polar cell's own permittivity: 20 changes are off by 24%, 26% and 26% of their mean size; the sign is right in 20, 19 and 20 of 20.", "Whether a crystal, alloy or strained film is ferroelectric when cold, in r²SCAN+rVV10, PBEsol and the LDA: it's right in 17, 15 and 17 of 19 (mark 80%). That passes.", "Anatase's soft mode under strain, with no measurement on strained rutile, in r²SCAN+rVV10, PBEsol and the LDA: 3 changes are off by 113%, 121% and 62% of their mean size (mark 50%); the sign is right in 3, 3 and 3 of 3 (mark 100%). That misses.", "SrTiO₃'s permittivity between ±1 MV/cm at room temperature, from a fit that is probably extrapolated, and which of two directions in rutile a field lowers more, in r²SCAN+rVV10, PBEsol and the LDA: 1 value is off by 39%, 54% and 17%, or with signs 39%, 54% and 17% (mark 30%); the sign is right in 1, 1 and 1 of 1 (mark 100%). That misses.", "Undoped oxides' soft modes at room temperature, in r²SCAN+rVV10, PBEsol and the LDA: 11 values are off by a mean 17%, 27% and 15%, or with signs −14%, −27% and −9% (mark 15%). That misses.", "Lattice constants from rutile to RuO₂, IrO₂ and SnO₂, in r²SCAN+rVV10, PBEsol and the LDA: 6 changes are off by 10%, 17% and 16% of their mean size (mark 20%); the sign is right in 6, 6 and 6 of 6 (mark 100%). That passes.", "Undoped oxides' lattice constants at room temperature, in r²SCAN+rVV10, PBEsol and the LDA: 12 values are off by a mean 0.2%, 0.3% and 1.2%, or with signs −0.2%, −0.3% and −1.2% (mark 0.5%). That passes.", "Undoped oxides' optical permittivity, which for the first method is PBEsol's on its structure, in r²SCAN+rVV10, PBEsol and the LDA: 7 values are off by a mean 15%, 16% and 15%, or with signs 15%, 16% and 15% (mark 10%). That misses.", "Undoped oxides' gaps, mostly optical ones, in HSE06, the dielectric-dependent hybrid, r²SCAN+rVV10, PBEsol and the LDA: 18 values are off by a mean 8%, 6%, 29%, 42% and 40%, or with signs −2.6%, 3.0%, −29%, −42% and −40% (mark 10%); 11 changes are off by 38%, 20%, 38%, 48% and 43% of their mean size (mark 50%); the sign is right in 10, 11, 10, 9 and 10 of 11 (mark 80%). That passes.", "A ferroelectric cell's permittivity is that of one frozen domain. So a dopant or strain that makes it more polar can lower it here, and yet raise it at room temperature, by bringing the Curie point nearer. No such permittivity has a check against measurements.", "A finer k-mesh moved a soft mode's force constant by up to 0.1 eV/Å² in rutile, anatase and SrTiO₃, which is about 3% of a permittivity of 100, and 30% of one of 1,000. Equivalent axes can differ by as much. Four cases were repeated whole on finer meshes, which moved their gaps by under 1%.", "In the first 63 repeats in Quantum ESPRESSO, with other potentials, PBEsol's 1/ε differed by a median 3%. Soft crystals differed more: KTaO₃'s permittivity was about 330 here and 2,500 there, and BaO's 109 and 75.", "The learned potential slightly favours polar forms. Of the first 135 cells that were searched again from another seed, two ended lower, by 1 and 4 meV per formula unit. "], "static_permittivity_normal_to_the_film": {"r²SCAN+rVV10": 18.2, "PBEsol": 19.2, "LDA": 18.3}, "static_permittivity_along_a_b_c": {"r²SCAN+rVV10": [36.5, 36.5, 18.2], "PBEsol": [41.7, 41.7, 19.2], "LDA": [53.5, 53.5, 18.3]}, "mean_static_permittivity": {"r²SCAN+rVV10": 30.4, "PBEsol": 34.2, "LDA": 41.8}, "principal_static_permittivities": {"r²SCAN+rVV10": [18.2, 27.7, 45.2], "PBEsol": [19.2, 30.9, 52.5], "LDA": [18.3, 38.8, 68.2]}, "optical_permittivity_along_a_b_c": {"PBEsol on the r²SCAN+rVV10 structure": [4.95, 4.95, 4.97], "PBEsol": [4.97, 4.97, 5.0], "LDA": [5.08, 5.08, 5.06]}, "normal to the film": {"static_permittivity's_numerical_range": {"r²SCAN+rVV10": [18.0, 18.3], "PBEsol": [19.0, 19.4], "LDA": [18.1, 18.4]}, "permittivity_between_fields_of_±1_MV_per_cm": {"r²SCAN+rVV10": 18.2, "PBEsol": 19.3, "LDA": 18.3}, "polarisation_gained_in_each_field_uC_per_cm2": {"r²SCAN+rVV10": [1.53, 1.53], "PBEsol": [1.62, 1.62], "LDA": [1.53, 1.53]}, "energy_stored_in_each_field_J_per_cm3": {"r²SCAN+rVV10": [0.76, 0.76], "PBEsol": [0.81, 0.81], "LDA": [0.76, 0.76]}}, "soft_mode_along_a_b_c_per_cm": {"r²SCAN+rVV10": [142, 142, 190], "PBEsol": [128, 128, 183], "LDA": [127, 127, 193]}, "its_share_of_the_ions'_permittivity": {"r²SCAN+rVV10": [0.4, 0.4, 0.5], "PBEsol": [0.45, 0.45, 0.51], "LDA": [0.52, 0.52, 0.5]}, "the_cell's_lowest_and_highest_optical_vibration_per_cm": {"PBEsol": [51, 720]}, "gap_eV": {"r²SCAN+rVV10": 2.76, "PBEsol": 2.31, "LDA": 2.09, "HSE06": 3.91, "dielectric-dependent hybrid": 4.2}, "dielectric-dependent_hybrid's_share_of_exact_exchange": 0.202, "space_group": {"r²SCAN+rVV10": "Cmcm", "PBEsol": "Cmcm", "LDA": "Cmcm"}, "a_b_c_A": {"r²SCAN+rVV10": [4.08, 4.08, 13.083], "PBEsol": [4.066, 4.066, 13.0], "LDA": [4.022, 4.022, 12.899]}, "angles_deg": {"r²SCAN+rVV10": [90.0, 90.0, 90.0], "PBEsol": [90.0, 90.0, 90.0], "LDA": [90.0, 90.0, 90.0]}, "volume_per_formula_unit_A3": {"r²SCAN+rVV10": 108.91, "PBEsol": 107.44, "LDA": 104.35}, "mean_polar_shift_of_Ti_along_a_b_c_A": {"r²SCAN+rVV10": [0.0, 0.0, 0.0], "PBEsol": [0.0, 0.0, 0.0], "LDA": [0.0, 0.0, 0.0]}, "mean_angle_at_the_anions_that_join_octahedra_deg": {"r²SCAN+rVV10": 174.6, "PBEsol": 174.8, "LDA": 175.7}, "as_a_film": {"normal_along_a_b_c": [0.0, 0.0, 1.0], "mean_stress_in_the_plane_GPa": {"r²SCAN+rVV10": 2.8, "PBEsol": 2.6, "LDA": 3.3}, "energy_over_the_stress-free_cell_meV_per_formula_unit": {"r²SCAN+rVV10": 40.2, "PBEsol": 37.2, "LDA": 48.5}}, "what_explains_them_in_r²SCAN+rVV10": {"by_element": {"Ba": {"mean_bond_A": 2.806, "shortest_bond_A": 2.7, "coordination": 8.7, "largest_shift_A": 0.04, "mean_PBEsol_born_charge_along_a_b_c_e": [2.66, 2.66, 2.93]}, "Ti": {"mean_bond_A": 1.961, "shortest_bond_A": 1.89, "coordination": 5.2, "largest_shift_A": 0.1, "mean_PBEsol_born_charge_along_a_b_c_e": [5.65, 5.65, 4.97]}, "O": {"largest_shift_A": 0.11, "mean_PBEsol_born_charge_along_a_b_c_e": [-2.74, -2.74, -2.71]}}, "framework's_bonds": {"ideal": 24, "lost": 0, "new": 0}, "valence_edge": {"over_the_mean_potential_at_the_oxygen_cores_eV": 121.82, "elements'_shares": {"O": 0.92, "Ba": 0.05}}, "conduction_edge": {"over_the_mean_potential_at_the_oxygen_cores_eV": 124.59, "elements'_shares": {"Ti": 0.88, "O": 0.1}}}, "changes": {"from": "Ruddlesden–Popper Ba₂TiO₄, as a (001) film at 0% biaxial strain", "1000 over the static permittivity normal to the film": {"r²SCAN+rVV10": 4.3, "PBEsol": 4.3, "LDA": 4.3, "methods_agree_on_the_sign": "yes"}, "1000 over the mean static permittivity": {"r²SCAN+rVV10": 20.0, "PBEsol": 20.0, "LDA": 19.5, "methods_agree_on_the_sign": "yes"}, "the permittivity between fields of ±1 MV/cm normal to the film": {"r²SCAN+rVV10": -1.6, "PBEsol": -1.7, "LDA": -1.5, "methods_agree_on_the_sign": "yes"}, "the gap, in eV": {"r²SCAN+rVV10": 0.38, "PBEsol": 0.41, "LDA": 0.37, "HSE06": 0.39, "dielectric-dependent hybrid": 0.45, "methods_agree_on_the_sign": "yes"}}, "r²SCAN+rVV10_structure": {"cell_A": [[4.08, 4.08, 0.0], [4.08, -4.08, 0.0], [0.0, 0.0, -13.083]], "fractional_positions": {"Ba": "0.0000 0.5040 0.1447; 0.0000 0.5040 0.8553; 0.5000 0.0040 0.1447; 0.5000 0.0040 0.8553; 0.0000 0.9960 0.6447; 0.0000 0.9960 0.3553; 0.5000 0.4960 0.6447; 0.5000 0.4960 0.3553", "Ti": "0.0000 0.4822 0.5000; 0.5000 0.9822 0.5000; 0.0000 0.0178 0.0000; 0.5000 0.5178 0.0000", "O": "0.0000 0.5148 0.6490; 0.0000 0.5148 0.3510; 0.2430 0.2626 0.5000; 0.0000 0.9852 0.1490; 0.0000 0.9852 0.8510; 0.5000 0.0148 0.6490; 0.5000 0.0148 0.3510; 0.2430 0.2374 0.0000; 0.2570 0.7626 0.5000; 0.2570 0.7374 0.0000; 0.7570 0.2626 0.5000; 0.7430 0.7626 0.5000; 0.5000 0.4852 0.1490; 0.5000 0.4852 0.8510; 0.7430 0.7374 0.0000; 0.7570 0.2374 0.0000"}}, "run_times": ["a search with the learned potential PET-MAD, 2 runs (28 atoms): 82 to 121 s each on 16 vCPUs (AMD EPYC, Intel Xeon).", "PBEsol relaxation in VASP, 25 runs (28 atoms): 138 to 912 s each on 16 vCPUs (AMD EPYC, Intel Xeon).", "PBEsol forces on displaced atoms in VASP, 4 runs (28 atoms): 612 to 866 s each on 16 vCPUs (AMD EPYC, Intel Xeon).", "r²SCAN+rVV10 relaxation in VASP, 4 runs (28 atoms): 940 to 1,250 s each on 16 vCPUs (AMD EPYC).", "PBEsol permittivity and Born charges by perturbation theory in VASP, 4 runs (28 atoms): 1,117 to 1,504 s each on 16 vCPUs (AMD EPYC).", "r²SCAN+rVV10 forces on displaced atoms in VASP, 4 runs (28 atoms): 1,008 to 1,479 s each on 16 vCPUs (AMD EPYC, Intel Xeon).", "r²SCAN+rVV10 relaxation under constant forces in VASP, 4 runs (28 atoms): 598 to 1,372 s each on 16 vCPUs (AMD EPYC, Intel Xeon).", "PBEsol relaxation under constant forces in VASP, 2 runs (28 atoms): 186 to 764 s each on 16 vCPUs (AMD EPYC).", "LDA relaxation in VASP, 2 runs (28 atoms): 251 to 670 s each on 16 vCPUs (AMD EPYC).", "LDA forces on displaced atoms in VASP, 3 runs (28 atoms): 112 to 597 s each on 16 vCPUs (Intel Xeon).", "LDA permittivity and Born charges by perturbation theory in VASP, 2 runs (28 atoms): 1,007 to 1,502 s each on 16 vCPUs (AMD EPYC).", "LDA relaxation under constant forces in VASP, 2 runs (28 atoms): 247 to 503 s each on 16 vCPUs (AMD EPYC).", "r²SCAN+rVV10 levels on a fine mesh in VASP (28 atoms): 498 s on 16 vCPUs (AMD EPYC).", "PBEsol levels on a fine mesh in VASP, 3 runs (28 atoms): 276 to 335 s each on 16 vCPUs (AMD EPYC).", "LDA levels on a fine mesh in VASP (28 atoms): 259 s on 16 vCPUs (AMD EPYC).", "HSE06 single point in VASP, 2 runs (28 atoms): 857 to 1,380 s each on 32 vCPUs (AMD EPYC).", "dielectric-dependent hybrid single point in VASP (28 atoms): 1,318 s on 32 vCPUs (AMD EPYC)."]}